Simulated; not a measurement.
{"formula": "Rb2SnTe2S", "space_group": "P-1", "property": "spin–orbit splittings at the band edges", "method": {"name": "r²SCAN with spin–orbit coupling", "program": "dft", "known_error": "In our tests on 11 semiconductors with no atom heavier than tellurium, r²SCAN's split-off energies were typically 5% under the measured ones (in Carrier and Wei, arXiv:cond-mat/0403409), while its gaps are usually too narrow, and its spin splittings have had only one test against measurement (Sakano et al., arXiv:1205.3005)."}, "notes": ["The bands, and so the gap, were made self-consistent with spin–orbit coupling, with no atom moved.", "The crystal has an inversion, which with time reversal keeps every level twofold, so no band's spins are split.", "Coordinates of k are in the reciprocal axes of the conventional cell.", "The remaining notes are on the crystal's structure and ground state.", "The gap in r²SCAN+rVV10 is typically 20 to 30% too narrow, by our tests."], "structure": {"cell": {"a": 7.358, "b": 8.203, "c": 9.031, "alpha": 77.39, "beta": 71.83, "gamma": 68.34}, "sites": [["Rb", "2i", 0.094, 0.1778, 0.1522], ["Rb", "2i", 0.3327, 0.5718, 0.3286], ["Sn", "2i", 0.3711, 0.0506, 0.6851], ["Te", "2i", 0.1554, 0.3857, 0.737], ["Te", "2i", 0.3879, 0.7905, 0.9242], ["S", "2i", 0.2837, 0.9598, 0.4766]], "relaxed_in": "r²SCAN+rVV10", "starting_structure": "a calculated one from the Open Quantum Materials Database"}, "values": {"r²SCAN_gap_without_the_coupling_eV": 1.91, "r²SCAN_gap_with_the_coupling_eV": 1.82, "valence_top_at": "zone-boundary point k = (0, 0, 0.5)", "conduction_bottom_at": "Γ", "valence_spin_splitting_meV": 0, "valence_spin_splitting_coefficient_α_eV_Å": 0, "conduction_spin_splitting_meV": 0, "conduction_spin_splitting_coefficient_α_eV_Å": 0}, "ground_state": {"method": "r²SCAN+rVV10", "program": "dft", "energy_above_hull_meV_per_atom": 17, "magnetic_order": "none"}, "notes_on_the_results": {"notes": ["Without the coupling, neither edge is a threefold level that lies clear of the other bands, so no split-off energy is given."]}, "run_times": {"this_property": ["r²SCAN single point (12 atoms, 3×3×3 k-mesh): 25 s on 4 vCPUs (Intel Xeon).", "r²SCAN single point (12 atoms, 80 k-points): 20 s on 16 vCPUs (Intel Xeon).", "r²SCAN single point with band energies, 2 runs (12 atoms, 3×3×3 k-mesh): 15 s (bands at 37 k-points) and 24 s (bands at 92 k-points) on 16 vCPUs (Intel Xeon).", "r²SCAN+SOC single point with band energies (12 atoms, 3×3×3 k-mesh, with a search for the band edges over many further k-points): 38 s on 16 vCPUs (Intel Xeon).", "Together these used 28 vCPU-minutes."]}}